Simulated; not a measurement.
{"formula": "Ti4AsSe5", "space_group": "C2/m", "property": "relaxed structure and formation energy", "method": {"name": "r²SCAN", "program": "dft", "known_error": "On compounds other than oxides and halides in our tests, it missed measured formation enthalpies by 0.06 eV per atom and volumes by 1.6% on average. Its competing phases and elements may have used any of our builds. Put on one zero, their energies agreed within 0.13 meV per atom in nine of ten, but about one magnetic run in fifty ended in another state."}, "notes": ["A learned potential took the relaxation's first steps, and DFT finished it. No distortion of lower symmetry was looked for, except any that an order of spins or orbitals brings, so the crystal may be unstable against one.", "The hull is built from a list of measured and predicted phases of these elements, in the same method. Most of those were relaxed by a learned potential and then loosely by DFT, which in a few left the potential's cell as it was.", "In our tests the cohesive energies of 22 transition metals missed by 0.4 eV per atom on average, and a compound carries its elements' errors in proportion.", "The states at the Fermi level are averaged over about 0.1 eV.", "A label such as Ti1 counts that element's sites, in the structure's order.", "Our list of phases has no other structure of this formula, so none was compared."], "caution": "Some of these results are doubtful; see the notes after them.", "values": {"formation_energy_eV_per_atom": -1.214, "energy_above_hull_meV_per_atom": 72, "cohesive_energy_eV_per_atom": 4.64, "band_gap_eV": 0.0, "states_at_fermi_level_per_eV_per_atom": 0.56, "unenhanced_sommerfeld_coefficient_mJ_per_K2_per_mol_of_atoms": 1.32, "density_g_per_cm3": 5.37, "volume_Å3_per_atom": 20.46, "magnetic_order": "antiferromagnetic", "kind_of_order_is_decided_in_this_method": false, "net_moment_μB_per_formula_unit": 0.0, "dimensions_of_bonding": 3, "is_polar": false, "nearest_neighbours_Å": {"Ti–Se": 2.51, "Ti–As": 2.53}, "neighbours": {"Ti1": "5 Se (1 at 2.55, 2 at 2.56 and 2 at 2.60 Å) and 1 As at 2.58 Å [TiSe₅As octahedron, angles 87 to 93°]", "Ti2": "4 Se (1 at 2.51, 2 at 2.62 and 1 at 2.64 Å) and 2 As at 2.53 Å [TiSe₄As₂ octahedron]", "As": "6 Ti (4 at 2.53 and 2 at 2.58 Å)", "Se1": "4 Ti at 2.62 Å", "Se2": "4 Ti (1 at 2.55, 2 at 2.60 and 1 at 2.64 Å)", "Se3": "3 Ti (1 at 2.51 and 2 at 2.56 Å)"}, "shortest_distances_of_other_pairs_Å": {"Ti–Ti": 3.54}, "lowest_mixture_of_other_formulas": [{"formula": "Ti5Se8", "space_group": "C2/m", "share_of_atoms": 0.569, "formation_energy_eV_per_atom": -1.353, "structure_is_by_analogy": true}, {"formula": "Ti13Se24", "space_group": "P-1", "share_of_atoms": 0.231, "formation_energy_eV_per_atom": -1.317, "structure_is_by_analogy": true}, {"formula": "TiAs", "space_group": "P6_3/mmc", "share_of_atoms": 0.2, "formation_energy_eV_per_atom": -1.06, "structure_is_from": "the Materials Project"}], "energy_above_that_mixture_meV_per_atom": 72}, "structure": {"cell": {"a": 15.751, "b": 3.606, "c": 7.351, "beta": 101.44}, "sites": [["Ti", "4i", 0.1668, 0, 0.0766], ["Ti", "4i", 0.4977, 0, 0.7568], ["As", "2a", 0, 0, 0], ["Se", "2c", 0, 0, 0.5], ["Se", "4i", 0.3314, 0, 0.1782], ["Se", "4i", 0.3353, 0, 0.6773]], "relaxed_in": "r²SCAN", "before_relaxation": {"source": "a calculated one from the Alexandria database", "space_group": "C2/m", "cell": {"a": 15.776, "b": 3.595, "c": 7.41, "beta": 101.12}, "sites": [["Ti", "4i", 0.1675, 0, 0.0742], ["Ti", "4i", 0.4979, 0, 0.7583], ["As", "2a", 0, 0, 0], ["Se", "2c", 0, 0, 0.5], ["Se", "4i", 0.3313, 0, 0.1818], ["Se", "4i", 0.3353, 0, 0.678]]}}, "notes_on_the_results": {"notes": ["Through its 1 As and 5 Se, Ti1 shares edges with 8 Ti, and corners with 2 Ti (Ti–As/Se–Ti 174 to 180°). Through its 2 As and 4 Se, Ti2 shares edges with 8 Ti, and corners with 5 Ti (Ti–As/Se–Ti 174 to 180°).", "The formation energy is relative to ω-Ti (lower in r²SCAN than its usual form), black As (not its usual form) and trigonal Se.", "The magnetic order is undecided, since the lowest states are too close to rank with confidence. Only some starts reach its moments, and DFT often gives such a metal moments that the real one lacks, so this one's may not be real."]}, "run_times": {"relaxation_and_ground_state": ["The learned potential PET-MAD, first guess at the structure, which DFT may not use (10 atoms): 10 s on 4 vCPUs (AMD EPYC).", "r²SCAN single point, 3 runs (10 atoms): from 7 s (160 k-points, light settings) to 14 s (192 k-points, light settings) on 4 vCPUs (AMD EPYC), summing to 33 s.", "r²SCAN single point, 11 runs: from 5 s (10 atoms, 160 k-points, spin-polarised, light settings) to 90 s (20 atoms, 280 k-points, spin-polarised) on 16 vCPUs (AMD EPYC), summing to 4.1 min.", "r²SCAN relaxation (10 atoms, 192 k-points, 6 steps): 12 s on 16 vCPUs (AMD EPYC).", "r²SCAN single point with band energies (20 atoms, 280 k-points, bands at 292 k-points, spin-polarised): 2.6 min on 16 vCPUs (AMD EPYC).", "Together these used 1.9 vCPU-hours."]}}